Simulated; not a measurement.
{"film": "Ni", "face": "Ni(111)", "precursor": "Ni(dmap)2", "co_reactants": ["Zn(C2H5)2"], "abbreviations": {"Hdmap": "1-dimethylamino-2-propanol, C5H13NO", "dmap": "1-dimethylamino-2-propoxide, C5H12NO"}, "about": "A calculated cycle of thermal atomic layer deposition (ALD), in growth on one face of the film itself, so it says nothing of nucleation on another material. Its values are calculated, and use a measurement only where they say so. The precursor and the process may never have been tried, and volatility wasn't calculated. * marks an adsorbed species, (g) a gas and (s) a solid. Formulas show which atoms are joined, and no multiple bonds.", "caveat": "In rev-vdW-DF2's tests of this slab with Cl, CO and an adatom, a finer k-mesh than the energies' moved an energy of adsorption by up to 0.01 eV (0.8%), a wider cell (where the site was the same) by 0.007 eV (0.4%), and more held layers by 0.01 eV (0.6%), where the percentages are of those energies' mean size. r²SCAN+rVV10 makes the clean slab a stronger magnet than rev-vdW-DF2 does (0.81 μB an atom against 0.65), and can stand apart on it: counted from CH₄ and H₂, it puts a C atom 0.48 eV higher, against at most 0.13 on the pure metals without spin.", "series": ["Thermal ALD on Ni(111) with Zn(C2H5)2, in which the metal's precursor changes", "Thermal ALD on Ni(111) from Ni(dmap)2, in which the co-reactant changes", "Thermal ALD from Ni(dmap)2 and Zn(C2H5)2, in which the film or its face changes"], "conditions": "Ni(dmap)2 at 10 Pa for 2 s, then Zn(C2H5)2 at 100 Pa for 10 s, each followed by 5 s in vacuum.", "method": {"slab": "The slab was cut from the crystal at rev-vdW-DF2's lattice (a = 3.497 Å), and is 6.1 Å thick, with its lowest 50% of atoms held. It's a magnet in rev-vdW-DF2, with up to 0.7 μB on an atom, and the learned potentials that proposed its structures take no spin.", "dft": "Plane-wave PAW DFT in our DFT code. Each adsorbed fragment and each step was calculated alone on a slab about 11 to 14 Å wide. Learned potentials proposed poses and paths, and rev-vdW-DF2 gave the structures and the adsorbates' harmonic vibrations. r²SCAN+rVV10, optB88-vdW and RPBE are single points on those. optB88-vdW is close kin to rev-vdW-DF2, so their agreement shows little. RPBE has no dispersion, and can leave a molecule unbound on those structures, which acts as a false barrier to its landing, so its kinetics means little for bulky precursors.", "network": "The steps were listed by rule: the loss of each ligand, the scissions of small fragments, chosen transfers of H and of ligands, and the ways to volatile products. A step outside that list may be faster. A metal complex or silane that any of our cycles doses is taken only in the pose in which it lands, even where a step makes it on the face. Some have a form that is lower by 0.2 to about 2 eV, so such a step can be far too slow. A larger ligand breaks down only by the one or two routes that a rough search with the learned potential PET-MAD found easiest, and takes H in one order. That choice matters: for one Ru precursor, adding other cycles' carbon fragments cut the growth 7 to 600 times, and the precursor's own deposition thousands of times. The co-reactant by itself runs on all this cycle's steps, which depend on the precursor's ligands, so its own deposit, and whether growth counts as self-limited, can differ greatly between cycles on one face.", "rates": "Harmonic transition-state theory, on the adsorbates' own modes less a saddle's lowest, with those under 50 cm⁻¹ raised to that, and ideal gases with their full entropy. There's no tunnelling, and equivalent paths count once. Diffusion and a molecule's landing in its adsorbed state are assumed to have no barrier. An atom joins or leaves a solid, with no barrier, as a bare adatom. On a flat face a lone one usually lies well above the solid, so the last ligand may leave more easily at a real step or island. A metal atom can also do so with one of the face's O, as at a kink, and in a further run with one halogen. Either can give etching, which may or may not be real. Where DFT's layers of a compound film's own elements, or of Al or Zn, gather into islands, atoms also pass straight between those and the solids, which can speed etching as well as growth, though a step's values are a lone adatom's. Other atoms first have to leave theirs.", "simulation": "Our own mean-field rate equations, with 15 sites a nm² and nothing fitted to measurements, ran from the clean face for up to 100 cycles. Residues can go on building up for thousands, so even a growth that isn't marked as still changing may later fall, or stop. By-products never return, one with a metal, Si or B but no C or H leaves no faster than its vapour pressure in that functional allows (where it isn't also a reactant, and the calculated solids and 100 Pa of O2 can make it up; RPBE's is often many powers of ten above the others', and can give false etching), and the face keeps its structure. In a cycle, residues stay on top and block the face, and a solid that their chemical potentials favour is only noted. The precursor was also run by itself, on the steps that all its cycles on this face share, and once more with its metal's carbides, nitrides, oxides and phosphides free to grow and one atomic layer of the film within reach. Any carbon of its own can also become graphite, with no barrier, in a third such run, and in no other. In those three its own O, and its N except on a nitride, are crowded as its other fragments are. No other solid has a surface of its own, so the model can miss the growth of an oxide that ends a real window. The cycles ended sooner only where they repeated exactly, or were very slow to integrate. Any others are marked as still changing if their deposit varied by over 5% plus 0.005 atoms a nm² in the last 30, unless they swing. A swing's mean can depend on the time steps. Bare foreign adatoms that are under 1e-20 a site name no solid, unless the face also holds islands of them, or bare carbon chains.", "crowding": "A fragment's binding weakens as in DFT's layers of it, or of one with the same two or more atoms other than H, and steeply beyond the densest, which a small cell can make too sharp for a large ligand. Any other, and NH3, is raised by the layer's spreading pressure times its van der Waals footprint, and if it's volatile by at most its binding. Any attraction in DFT's layers is left out, unless single atoms gather into islands. A gas with a calculated vapour pressure counts as volatile above 1e-4 Pa, a sharp switch that can itself start or stop the growth. Only this cycle's own layers lend their curves, so another cycle on this face may crowd the same fragment differently. A molecule that may lie on top of the layer takes almost no room, so one that evaporates slowly can pile up past a layer. A metal complex's saddle is raised as its reactants are, and any other by the mean of its two sides. There are no hydrogen bonds between unlike species, so NH3 and H2O are hindered too much. In 5678 of our rev-vdW-DF2 calculations of a fragment or a saddle in a layer of another, made after this rule was chosen, the mean rise was 0.52 eV, and 0.80 eV by this rule, whose mean error was 0.50 eV (77% of the rises' mean size). 40% of those layers were of O, CO, Cl or F, and 75% on pure metals. A full layer can jam, since a step's products need their whole size in it, which can give a false lack of growth. Growth can be very sensitive to those sizes: making one residue 7% smaller cut one cycle's a hundredfold, and giving fragments that differ only in H their own sizes, in place of one, moved some onsets by over 200 K, in several functionals alike. The model also assumes that H crowds only H, that bare metal atoms crowd only each other, that a co-reactant's own O, N, halogen, Si, B, Al or Zn species crowd only each other (but for O beside a halide or oxide precursor), and that all the rest crowd each other. In DFT's layers those groups do crowd each other. The assumption stands in for a real layer's defects and for reactions on top of it, so the groups' amounts can add up to more than a real face holds. One further run has a single group. Where a layer was calculated in two cells, and its lone fragment binds more strongly in the wider one than in the narrower, that gain is left out, as is any smaller repulsion."}, "checks_against_measurements": ["This model missed our pass mark against published processes (70% of each outcome right, and temperatures within 50 K, better than guessing their median and 75% in order). So did an earlier version, whose cases guided its changes. It ran at its own doses, on flat faces, and is fitted to no case, but wasn't built blind to any. Growth counted, self-limited or not, at any temperature that the paper tried, unless one foreign solid stayed favoured. The figures are rev-vdW-DF2's. Its new cases are too few for a pass. Of 6 processes that grew the metal, it grew it in 3, but all of those are just old cases with one more dose. In 6 that grew an oxide or a nitride, it grew no metal, but nothing else either. For 7 precursors, its temperatures of decomposition were a mean 219 K from the published ones (42% of the absolute temperature; +162 K with its sign), or 120 K (23%; +40 K) if their carbon can become graphite, against 85 K for guessing their median. Many of the published ones are only upper bounds, and one is disputed. On the old cases, which are no test of the changes, it grew the metal in 19 of the 24 that did (RPBE in 4, and rev-vdW-DF2 in 2 if every adsorbate crowds every other), and wrongly in 3 of the 11 that didn't. It was off by 78 K (16%; +58 K) in 18 lowest reported temperatures of growth, against 47 K for guessing, and by 267 K (50%; +255 K) in 8 of decomposition, or 126 K (24%; +37 K) with graphite, against 86 K. Temperatures outside 50 to 650 °C count as those ends, and without graphite 9 of the 15 precursors didn't decompose below 650 °C. Most of the processes that grew the metal burn the ligands of Ru, Rh or Ir, and none confirms the model's growth from a chloride, or of a silicide or an aluminide.", "The model also missed our pass mark on published processes for Co, Cu, Ni, Pt, W and four nitrides, with no silicide or aluminide among them. They were listed beforehand, but the model was then changed after runs on closely related cycles, and a few weren't calculated. In rev-vdW-DF2 it grew the metal in 13 of 15 that did (7 if every adsorbate crowds every other, and 4 in RPBE), though two of those were only a Cu precursor's own decomposition. The count stayed at 13 until more of nitrogen's steps were added, which made it 14, but that came after these results had been seen, so the gain is no test. It grew the metal in just 2 of 12 more that had been set aside as poorer tests. It grew a conducting nitride in 2 of 10 that did, and only from 450 °C. Of 28 that gave an oxide, another nitride or nothing, it wrongly grew the conductor in 11 (4 with that crowding), and nothing in 14. With O₂ or O₃ as the only co-reactant, all 12 processes of Co, Cu, Ni and W really gave oxides, but it gave the metal in 7. It was off by a mean 122 K (23% of the absolute temperature; +89 K with its sign) in 11 lowest reported temperatures of growth, most of all on the nitrides, against 79 K for guessing their median. In 11 temperatures of decomposition, many only bounds and none on Cu or Ni, it was off by 264 K (51%; +264 K), or 135 K (26%; +84 K) with graphite, against 66 K. Those figures count as 650 °C the 2 that didn't grow below that, and the 7 that didn't decompose (1 with graphite).", "Against the tabulated enthalpies of 26 whole reactions of 12 precursors (halides, carbonyls and RuO₄), for each molecule of precursor, the mean absolute error was 1.57 eV (47% of the mean size) in rev-vdW-DF2, 1.59 (47%) in r²SCAN+rVV10, 1.94 (57%) in optB88-vdW and 1.76 (52%) in RPBE. Every one was too far uphill in every method, so the methods' spread doesn't show this error. VASP repeated three of them in all but RPBE, and was a further 0.05 to 0.36 eV uphill (2% to 13% of the error). In rev-vdW-DF2, 93 differences between them of over 0.3 eV (5.1 on average) were 15% off, and 95% had the right sign. So rev-vdW-DF2 missed our pass mark (0.5 eV and 15%). For 3 that burn two precursors' ligands, the mean absolute error was 5.53 eV (8.9% of the mean size) in rev-vdW-DF2, 4.46 (7.1%) in r²SCAN+rVV10, 5.67 (9.1%) in optB88-vdW and 4.88 (7.8%) in RPBE. So rev-vdW-DF2 missed our pass mark (the same).", "Against 15 barriers of small molecules on Ru, Rh, Ir and NiAl, derived from measurements (three are those of functionals that match molecular beams, one of them RPBE), the mean absolute error was 0.41 eV (46% of the mean size) in rev-vdW-DF2, 0.50 (55%) in r²SCAN+rVV10, 0.35 (39%) in optB88-vdW and 0.16 (18%) in RPBE. On average rev-vdW-DF2 put the 7 from the gas 0.56 eV (77%) too low, the 5 splittings on the surface 0.29 eV (31%) too low and the 3 recombinations 0.28 eV (22%) too high. In rev-vdW-DF2, 29 differences between them of over 0.2 eV (0.87 on average) were 58% off, and 86% had the right sign. So rev-vdW-DF2 missed our pass mark (0.2 eV and 25%, with differences under 50% off and 85% right in sign). RPBE met it. Trends between faces are barely tested. No measured case had a halogen, a precursor or a large ligand, or was on Mo or a silicide.", "Against 9 binding energies of H, O and small molecules on Ru, Rh and Ir, derived from measurements, the mean absolute error was 0.33 eV (29% of the mean size) in rev-vdW-DF2, 0.49 (43%) in r²SCAN+rVV10, 0.33 (29%) in optB88-vdW and 0.29 (25%) in RPBE. In rev-vdW-DF2, all of them were too strong. RPBE's error is mostly that of NH₃ and two alkanes, which it binds too weakly or not at all. In rev-vdW-DF2, 7 differences between them of over 0.2 eV (0.61 on average) were 25% off, and 100% had the right sign. So rev-vdW-DF2 missed our pass mark (0.2 eV and 25%, with differences under 50% off and 85% right in sign). Trends between faces are barely tested. No measured case had a halogen, a precursor or a large ligand, or was on Mo or a compound."], "this_network": {"fragments": 80, "steps": {"with a saddle": 123, "with no saddle on their lowest proposed path": 3}, "layers": 19}, "how_steps_are_given": "Each functional's list is the reaction energy and the barrier (electronic, in eV), and log10 of the rate constant per second at 200, 300 and 400 °C. All are for the bare face, and count from reactants that lie apart, so crowding changes them. A rate is the constant times each reactant's coverage, and a landing's is for one site at its dose's pressure. The bonds and the prefactor are rev-vdW-DF2's, and the prefactor goes with the electronic barrier at 300 °C. The lists of fastest steps rank only scissions, chosen transfers and desorption, and not additions or most other reverse steps, which may be faster.", "cycle": {"simulation": "rev-vdW-DF2's at 350 °C", "outcome": "unlimited growth, with solid C favoured; the precursor by itself deposits more if its residues can form Ni3C (which is unstable to its elements at 300 °C, and so stands for an impure film)", "its last cycle's balance for each Ni atom, to two figures, without traces but with side reactions, which an endless supply of gas can make huge": "Ni(dmap)2(g) + 9.3e+06 Zn(C2H5)2(g) → Ni(s) + 9.3e+06 Zn(g) + 2 CH3N(CH3)CH2C(CH3)O(g) + 1.8e+07 C2H4(g) + 80000 C2H6(g) + 180000 C2H2(g) + 9.4e+06 H2(g) + 0.07 CH3(g) + 9.7 CH4(g)", "route": "One closed route along that cycle's net flows, for one unit of Ni. Others run beside it, so its net reaction needn't be the balance. On balance this route takes up no Zn(C2H5)2.", "net": {"reaction": "Ni(dmap)2(g) → Ni(s) + 2 CH3N(CH3)CH2C(CH3)O(g) + H2(g)", "electronic energy, and free energy at 200, 300 and 400 °C with each gas at 1 bar, in eV": {"rev-vdW-DF2": [1.03, -1.21, -1.61, -2.01], "r²SCAN+rVV10": [1.39, -0.84, -1.24, -1.64], "optB88-vdW": [1.13, -1.11, -1.51, -1.9], "RPBE": [0.17, -2.07, -2.47, -2.86]}, "agreement": "The functionals agree on the sign at 300 °C, where they differ by up to 1.23 eV, or 72% of its mean size.", "by_other_methods": {"about": "Enthalpy at 298 K, partly from measurement. The gases and the solid's free atoms are in each method, in Gaussians, with rev-vdW-DF2's vibrations. The atoms condense by their elements' measured enthalpies of sublimation (CRC Handbook, 2000), and a compound forms from its elements in rev-vdW-DF2. It has no spin–orbit coupling, whose lowering of a heavy atom would put deposition further downhill. No rate or simulation uses it. Against the tabulated enthalpies of 12 reductions of gaseous halides and oxides by H₂, the mean absolute error was 0.46 eV (20% of the mean size) in ωB97M-V, 0.55 (23%) in ωB97M(2) and 0.35 (15%) in CCSD(T). So ωB97M-V missed our pass mark (0.5 eV and 15%). On the 26 reactions by which the slabs' methods were checked, the mean absolute error was 0.72 eV (21% of the mean size) in ωB97M-V, 0.85 (25%) in ωB97M(2) and 0.32 (9.4%) in CCSD(T). On the 3 that burn ligands, the mean absolute error was 1.68 eV (2.7% of the mean size) in ωB97M-V, 1.68 (2.7%) in ωB97M(2) and 0.32 (2.1%) in CCSD(T) (on the 1 that gave a value). No scored case had Rh or Ir. The double hybrid ωB97M(2) can break down on Ni and Co complexes: it gives 4.0 eV for Ni(CO)4 → Ni + 4 CO, over twice CCSD(T)'s 1.9. No scored case had Co.", "enthalpy_at_25_°C_eV": {"CCSD(T)": 1.46, "ωB97M-V": 0.66, "ωB97M(2)": 1.64}}}, "doses": [{"dose": "Ni(dmap)2", "sum": "Ni(dmap)2(g) → Ni(s) + 2 CH3N(CH3)CH2C(CH3)O(g) + H2(g)", "steps": [{"step": "Ni(dmap)2(g) → Ni(dmap)2*", "rev-vdW-DF2": [-2.28, 0.0, 3.7, 3.7, 3.6], "r²SCAN+rVV10": [-2.98, 0.0, 3.7, 3.7, 3.6], "optB88-vdW": [-2.53, 0.0, 3.7, 3.7, 3.6], "RPBE": [0.22, 0.22, -3.9, -3.4, -3.0]}, {"step": "Ni(dmap)2* → Ni(CH3N(CH3)CH2C(CH3)O)(dmap)* + H*", "rev-vdW-DF2": [-0.42, 0.79, 7.4, 8.6, 9.5], "r²SCAN+rVV10": [-0.34, 1.04, 4.7, 6.4, 7.7], "optB88-vdW": [-0.31, 0.86, 6.6, 8.0, 9.0], "RPBE": [0.09, 0.63, 9.1, 10.0, 10.7], "bonds_at_the_saddle": "C–H 1.68 Å", "log10_prefactor": 15.6}, {"step": "Ni(CH3N(CH3)CH2C(CH3)O)(dmap)* → Ni(dmap)* + CH3N(CH3)CH2C(CH3)O*", "note": "Its lowest proposed path had no saddle. Any further barrier is the height of a pose on that path over the lowest one.", "rev-vdW-DF2": [0.13, 0.61, 7.5, 8.7, 9.6], "r²SCAN+rVV10": [0.05, 0.53, 8.3, 9.4, 10.2], "optB88-vdW": [0.16, 0.57, 7.9, 9.0, 9.9], "RPBE": [-0.26, 0.49, 8.8, 9.8, 10.5], "log10_prefactor": 14.1}, {"step": "Ni(dmap)* → Ni(CH3N(CH3)CH2C(CH3)O)* + H*", "rev-vdW-DF2": [0.11, 0.9, 5.8, 7.2, 8.2], "r²SCAN+rVV10": [0.34, 1.04, 4.4, 6.0, 7.2], "optB88-vdW": [0.17, 0.95, 5.3, 6.8, 7.8], "RPBE": [0.05, 0.99, 4.9, 6.4, 7.5], "bonds_at_the_saddle": "C–H 1.62 Å", "log10_prefactor": 15.1}, {"step": "Ni(CH3N(CH3)CH2C(CH3)O)* → Ni* + CH3N(CH3)CH2C(CH3)O*", "rev-vdW-DF2": [0.37, 0.68, 3.7, 4.9, 5.8], "r²SCAN+rVV10": [0.16, 0.35, 7.2, 7.8, 8.2], "optB88-vdW": [0.4, 0.71, 3.4, 4.7, 5.6], "RPBE": [1.12, 1.53, -5.4, -2.6, -0.6], "bonds_at_the_saddle": "Ni–O 2.56 Å", "log10_prefactor": 10.9}, {"step": "CH3N(CH3)CH2C(CH3)O* → CH3N(CH3)CH2C(CH3)O(g)", "times": "2", "rev-vdW-DF2": [1.6, 1.6, 3.7, 6.5, 8.5], "r²SCAN+rVV10": [2.11, 2.11, -1.7, 2.1, 4.8], "optB88-vdW": [1.68, 1.68, 2.9, 5.9, 7.9], "RPBE": [-0.38, 0.0, 13.0, 13.1, 13.1], "log10_prefactor": 20.6}, {"step": "2 H* → H2*, with no saddle by assumption", "note": "Many starts of H2* fell apart as they relaxed on the learned potential PET-MAD, so the simulation lets it split and rejoin with no saddle, beside any path that has one. DFT didn't test that.", "reaction_energy_eV": {"rev-vdW-DF2": 0.82, "r²SCAN+rVV10": 0.85, "optB88-vdW": 0.79, "RPBE": 0.76}}, {"step": "H2* → H2(g)", "rev-vdW-DF2": [0.26, 0.26, 11.8, 12.2, 12.4], "r²SCAN+rVV10": [0.35, 0.35, 10.9, 11.4, 11.7], "optB88-vdW": [0.2, 0.2, 12.5, 12.7, 12.9], "RPBE": [0.0, 0.0, 13.0, 13.1, 13.1], "log10_prefactor": 14.4}, {"step": "Ni* → Ni(s)", "reaction_energy_eV": {"rev-vdW-DF2": -1.17, "r²SCAN+rVV10": -1.26, "optB88-vdW": -1.11, "RPBE": -1.05}}]}]}, "competing_reactions": {"fastest_steps_of_each_reactant_and_ligand": {"Ni(dmap)2*": [{"step": "Ni(dmap)2* → Ni(CH3N(CH3)CH2C(CH3)O)(dmap)* + H*", "values": "as above"}, {"step": "Ni(dmap)2* → Ni(CH3N(CH2)CH2CH(CH3)O)(dmap)* + H*", "rev-vdW-DF2": [-0.37, 0.81, 5.6, 6.8, 7.7], "r²SCAN+rVV10": [-0.42, 0.89, 4.8, 6.2, 7.2], "optB88-vdW": [-0.21, 0.92, 4.5, 5.9, 6.9], "RPBE": [0.2, 1.14, 2.1, 4.0, 5.3], "bonds_at_the_saddle": "C–H 1.53 Å", "log10_prefactor": 14.0}, {"step": "Ni(dmap)2* + H* → Ni(dmap)* + Hdmap*", "note": "Its top is the highest of several saddles.", "rev-vdW-DF2": [0.39, 0.95, 4.1, 5.8, 7.0], "r²SCAN+rVV10": [0.66, 1.14, 2.0, 4.1, 5.5], "optB88-vdW": [0.41, 0.99, 3.7, 5.4, 6.7], "RPBE": [-0.14, 1.03, 3.2, 5.0, 6.3], "bonds_at_the_saddle": "Ni–O 1.96 Å, O–H 1.44 Å", "log10_prefactor": 14.1}, {"step": "Ni(dmap)2* → Ni(dmap)2(g)", "rev-vdW-DF2": [2.28, 2.28, -6.0, -1.9, 1.1], "r²SCAN+rVV10": [2.98, 2.98, -13.4, -7.9, -4.1], "optB88-vdW": [2.53, 2.53, -8.7, -4.0, -0.8], "RPBE": [-0.22, 0.0, 13.0, 13.1, 13.1], "log10_prefactor": 18.2}], "Zn(C2H5)2*": [{"step": "Zn(C2H5)2* → Zn(C2H5)* + C2H5*", "note": "Its lowest proposed path had no saddle. Any further barrier is the height of a pose on that path over the lowest one.", "rev-vdW-DF2": [-0.9, 0.04, 11.6, 11.6, 11.7], "r²SCAN+rVV10": [-0.8, 0.06, 11.3, 11.4, 11.5], "optB88-vdW": [-0.83, 0.06, 11.3, 11.4, 11.5], "RPBE": [-1.03, 0.15, 10.4, 10.7, 10.8], "log10_prefactor": 12.0}, {"step": "Zn(C2H5)2* → Zn(C2H5)2(g)", "rev-vdW-DF2": [1.15, 1.15, 4.7, 6.7, 8.1], "r²SCAN+rVV10": [1.48, 1.48, 1.1, 3.8, 5.7], "optB88-vdW": [1.2, 1.2, 4.1, 6.3, 7.8], "RPBE": [-0.25, 0.0, 13.0, 13.1, 13.1], "log10_prefactor": 16.8}], "dmap*": [{"step": "dmap* → CH3N(CH3)CH2C(CH3)O* + H*", "rev-vdW-DF2": [0.16, 0.87, 5.5, 6.9, 7.9], "r²SCAN+rVV10": [0.29, 1.0, 4.2, 5.8, 7.0], "optB88-vdW": [0.25, 0.97, 4.5, 6.1, 7.2], "RPBE": [0.39, 1.01, 4.1, 5.7, 6.8], "bonds_at_the_saddle": "C–H 1.50 Å", "log10_prefactor": 14.6}, {"step": "dmap* → CH3N(CH2)CH2CH(CH3)O* + H*", "rev-vdW-DF2": [0.04, 0.88, 5.1, 6.4, 7.4], "r²SCAN+rVV10": [0.11, 0.9, 4.9, 6.3, 7.3], "optB88-vdW": [0.13, 0.99, 3.9, 5.5, 6.6], "RPBE": [0.28, 1.08, 2.9, 4.6, 5.9], "bonds_at_the_saddle": "C–H 1.53 Å", "log10_prefactor": 14.2}], "C2H5*": [{"step": "C2H5* → C2H4* + H*", "rev-vdW-DF2": [-0.36, 0.23, 11.4, 11.6, 11.8], "r²SCAN+rVV10": [-0.33, 0.29, 10.7, 11.0, 11.3], "optB88-vdW": [-0.3, 0.31, 10.4, 10.8, 11.1], "RPBE": [-0.17, 0.4, 9.6, 10.1, 10.5], "bonds_at_the_saddle": "C–H 1.47 Å", "log10_prefactor": 13.6}, {"step": "C2H5* → CH3CH* + H*", "rev-vdW-DF2": [-0.27, 0.41, 9.8, 10.4, 10.8], "r²SCAN+rVV10": [-0.15, 0.5, 8.8, 9.6, 10.1], "optB88-vdW": [-0.22, 0.47, 9.2, 9.9, 10.4], "RPBE": [-0.19, 0.48, 9.1, 9.8, 10.3], "bonds_at_the_saddle": "C–H 1.61 Å", "log10_prefactor": 14.0}, {"step": "C2H5* → CH2* + CH3*", "rev-vdW-DF2": [0.04, 0.95, 4.1, 5.8, 7.0], "r²SCAN+rVV10": [0.05, 1.1, 2.6, 4.5, 5.9], "optB88-vdW": [0.13, 0.97, 3.9, 5.6, 6.8], "RPBE": [0.29, 1.07, 2.9, 4.7, 6.1], "bonds_at_the_saddle": "C–C 2.08 Å", "log10_prefactor": 14.2}]}, "the_precursor_alone": {"about": "One dose and purge of the precursor on the clean face at 400 °C, in rev-vdW-DF2's simulation.", "gases_given_off_less_taken_up_per_nm2": {"CH3N(CH3)CH2C(CH3)O(g)": 92, "H2(g)": 63, "Ni(dmap)2(g)": -48, "HCN(g)": 3.1, "CO(g)": 2.8, "CO2(g)": 0.14, "C2H2(g)": 0.03}, "left_on_each_nm2": {"C2*": 4.7, "C*": 0.093}, "one_of_its_routes": "Ni(dmap)2(g) → Ni(s) + 2 CH3N(CH3)CH2C(CH3)O(g) + H2(g)", "steps": [{"step": "Ni(dmap)2(g) → Ni(dmap)2*", "values": "as above"}, {"step": "Ni(dmap)2* → Ni(CH3N(CH3)CH2C(CH3)O)(dmap)* + H*", "values": "as above"}, {"step": "Ni(CH3N(CH3)CH2C(CH3)O)(dmap)* → Ni(dmap)* + CH3N(CH3)CH2C(CH3)O*", "values": "as above"}, {"step": "Ni(dmap)* → Ni(CH3N(CH3)CH2C(CH3)O)* + H*", "values": "as above"}, {"step": "Ni(CH3N(CH3)CH2C(CH3)O)* → Ni* + CH3N(CH3)CH2C(CH3)O*", "values": "as above"}, {"step": "CH3N(CH3)CH2C(CH3)O* → CH3N(CH3)CH2C(CH3)O(g)", "times": "2", "values": "as above"}, {"step": "2 H* → H2*, with no saddle by assumption", "values": "as above"}, {"step": "H2* → H2(g)", "values": "as above"}, {"step": "Ni* → Ni(s)", "values": "as above"}]}, "by_thermodynamics": {"about": "Each reactant's most favourable overall reaction by itself or with the film, whatever its rate, among the calculated solids and this network's gases, by rev-vdW-DF2's free energy at 300 °C.", "Ni(dmap)2": {"reaction": "Ni(dmap)2(g) → Ni(s) + 3 C(s) + CO2(g) + N2(g) + 6 CH4(g)", "electronic energy, and free energy at 200, 300 and 400 °C with each gas at 1 bar, in eV": {"rev-vdW-DF2": [-3.19, -8.85, -9.89, -10.92], "r²SCAN+rVV10": [-3.03, -8.68, -9.73, -10.75], "optB88-vdW": [-3.25, -8.9, -9.94, -10.97], "RPBE": [-5.11, -10.76, -11.8, -12.83]}, "agreement": "The functionals agree on the sign at 300 °C, where they differ by up to 2.07 eV, or 20% of its mean size."}, "Zn(C2H5)2": {"reaction": "Ni(s) + Zn(C2H5)2(g) → NiZn(s) + 3/2 C(s) + 5/2 CH4(g)", "electronic energy, and free energy at 200, 300 and 400 °C with each gas at 1 bar, in eV": {"rev-vdW-DF2": [-2.79, -3.54, -3.67, -3.81], "r²SCAN+rVV10": [-2.99, -3.74, -3.87, -4.01], "optB88-vdW": [-2.77, -3.52, -3.66, -3.79], "RPBE": [-2.32, -3.06, -3.2, -3.33]}, "agreement": "The functionals agree on the sign at 300 °C, where they differ by up to 0.67 eV, or 19% of its mean size."}}, "decomposition_in_the_gas": {"method": "Single points in Gaussian bases in our DFT code, on PBE0-D3(BJ) structures, for the single steps that a search with the learned potential OrbMol-v2 found likeliest. Saddles have transition-state theory's rates, and bonds that break without one a ceiling, from rejoining at every collision. The rates are for 10 Pa of the vapour in 100 Pa of N2, and are forward ones alone, so less is lost where the products rejoin. Surfaces, chains and routes of several steps aren't counted, and can be far faster. Against 5 measured rates of silanes' and aluminium alkyls' eliminations at high pressure, the rates were off by a mean factor of 18.1 in ωB97M-V, 19.8 in PBE0-D3(BJ) and 86.0 in r²SCAN-D4. As free-energy barriers, in ωB97M-V, 8 differences between them of over 0.2 eV (0.68 on average) were 29% off, and 100% had the right sign. So ωB97M-V missed our pass mark (tenfold, with differences under 50% off and 85% right in sign). No transition metal's rate was checked, nor the slowing at low pressure. These rates aren't in the simulation.", "Ni(dmap)2": {"fastest_at_400_°C": "Ni(dmap)2 → NiH(dmap) + CH3N(CH3)CH2C(CH3)O", "doubts": ["Some of these results are doubtful; see the notes after them."], "log10 of the calculated channels' forward rate per second at 200, 300 and 400 °C": {"ωB97M-V": [-4.7, -1.4, 0.9], "PBE0-D3(BJ)": [-3.3, -0.3, 1.9], "r²SCAN-D4": [-3.3, 0.2, 2.5], "ωB97M(2)": [-8.7, -3.2, 0.1], "CCSD(T)": [-6.8, -1.6, 0.8]}, "notes_on_the_results": {"doubts": ["The total lacks Ni(dmap)2 → Ni(dmap)(CH3) + CH3N(CH3)CH2CHO, which has no rate but may be faster.", "The fastest channel, Ni(dmap)2 → NiH(dmap) + CH3N(CH3)CH2C(CH3)O, needs a change of spin, so its real rate may be lower by many powers of ten.", "ωB97M-V's energy of Ni(dmap)2 → NiH(dmap) + CH3N(CH3)CH2C(CH3)O is 44 kJ/mol below CCSD(T)'s 293 (both electronic), so the main value is unsure.", "The energy of Ni(dmap)2 → NiH(dmap) + CH3N(CH3)CH2C(CH3)O by ωB97M(2) lies 49 kJ/mol outside the other functionals' 243 to 262 (all electronic). Either side may be wrong."]}}, "Zn(C2H5)2": {"fastest_at_400_°C": "Zn(C2H5)2 → Zn(C2H5) + C2H5", "doubts": ["The total lacks Zn(C2H5)2 → Zn(CH3CH) + C2H6, which has no rate but may be faster."], "log10 of a ceiling on the calculated channels' forward rate per second at 200, 300 and 400 °C": {"ωB97M-V": [-8.5, -4.7, -1.7], "PBE0-D3(BJ)": [-8.0, -4.0, -0.7], "r²SCAN-D4": [-6.4, -2.9, 0.0], "ωB97M(2)": [-8.7, -5.0, -2.1], "CCSD(T)": [-8.4, -4.7, -2.1]}}}}, "simulated_growth": {"about": "Simulated every 25 °C. Growth is the metal's atoms a nm² in the last cycle, and counts from 0.15. It's unlimited, as in chemical vapour deposition, if it's over 30 or if a dose of the precursor by itself still deposits over a quarter as much after 200 to 1,900 s of it, on the shared steps, which lack any traps or routes that this cycle's add. That deposit may then still be changing, by tenfold or more. What one reactant deposits otherwise is named at about that share, and etching is a net loss of the metal. Such rates assume an endless supply of gas. Self-limited growth needn't be saturated, since the cycle may clear the residues that stop a reactant by itself. A window is where growth is self-limited, the metal's share of the deposit is within 9 at.% of the film's, the precursor doesn't go on depositing with its residues, and no foreign solid is named. One is named only if it's favoured at the end of every dose (in unlimited growth, of the precursor's), among the elements and the incomplete set of compounds, nearly all binary, that were calculated. The face also has to hold over one atom a nm² of each of its foreign elements, even if only in whole ligands, so a solid may be favoured within a window too. Of several, the one that gains most for each of its atoms is named, though another may be more stable. Wherever growth passed those tests as self-limited, up to five cycles were also run with the precursor's dose 100 times as long, and likewise with that of any co-reactant with Al or Zn. The precursor's part of a deposit is its metal, and that co-reactant's is all the rest. Unless that part was then under 4.5 atoms a nm², or under 7.5 times the usual growth, whole runs followed with the dose 10 and 100 times as long, and one that swings gives its mean. A rise from one length to the next is steep if each usual dose's length adds over 0.15 atoms a nm², and over a quarter of the usual growth. Growth doesn't count as self-limited where that part passes 45 atoms a nm² (80 for the precursor on a metal, with a co-reactant of Si or B, or with one of Al or Zn where the precursor alone deposits under 0.15) with or after a steep rise, even if it then levels off. Where the hundredfold dose gave under 45, but over 13.5 and over 22.5 times the usual growth, a dose 1,000 times as long was run too, which counts only if its own rise is steep. All those runs start from the clean face, which a longer dose can poison sooner, so a rise can be missed. The amounts are given up to 400 °C, and not for the further runs. All four functionals put every checked deposition from a halide, a carbonyl or RuO4 too far uphill, by about half of its enthalpy's mean size, so a lack of growth, or etching, may be false even where they agree.", "doubt": "With no Hubbard U, rev-vdW-DF2 forms NiO from its elements with a static energy of -1.50 eV, 40% less in size than r²SCAN+rVV10's -2.51, so it may miss an oxide. The precursor's carbon has no sink in the model's main runs, so any that stays shuts the face, and limits the growth by assumption. A lack of deposition by the precursor alone, or a window's upper end, is therefore no sign that it's stable. In the other limit, if its carbon can also become graphite with no barrier, which may be too easy, the precursor alone first goes on depositing at 150 °C in rev-vdW-DF2. Only bare C atoms and chains become graphite, so any other fragments can jam the face, and delay that by over 100 K. Zn leaves as fast as its vapour pressure in the model allows at 50 to 175 °C in rev-vdW-DF2; 200 to 650 °C in r²SCAN+rVV10; 50 to 100 °C in optB88-vdW. That rate is an upper bound, and the pressure can be several powers of ten off, so any etching, onset or end of growth there is unsure.", "rev-vdW-DF2": {"outcomes": {"50 to 125 °C": "the cycles deposit an excess of the co-reactant's metal, with solid C favoured; the co-reactant by itself, from the clean face, goes on depositing its own metal", "150 °C": "no growth of Ni, with solid C favoured", "175 to 325 °C": "no growth of Ni, with solid C favoured; the precursor by itself deposits more if its residues can form Ni3C (which is unstable to its elements at 300 °C, and so stands for an impure film)", "350 to 650 °C": "unlimited growth, with solid C favoured; the precursor by itself deposits more if its residues can form Ni3C (which is unstable to its elements at 300 °C, and so stands for an impure film)"}, "°C": [100, 150, 200, 250, 300, 350, 400], "Ni in a cycle": [0, 0, 0, 0.005, 0.086, 0.16, 0.28], "Zn in a cycle": [35, 0, 0, 0, 0, 0, 0], "Ni from the precursor alone, with no sink for its carbon": [0, 0, 0, 0.0098, 0.024, 0.048, 0.12], "the same if its residues can form solids": [0, 0, 0.37, 0.51, 0.67, 0.75, 0.88], "Ni from the precursor alone, if its residues can form solids, and its carbon graphite, with no barrier": [0, 0.19, 0.34, 0.46, 0.6, 0.7, 0.84], "atoms from Zn(C2H5)2 alone, in one dose after a long exposure of the clean face": [61, 0, 0, 0, 0, 0, 0], "still_changing_in_the_last_cycle": "50 to 100 °C", "C left in broken ligands by its first dose": [11, 11, 11, 9.6, 7.8, 8.6, 9.5], "at_325_°C_where_the_cycles_give_no_growth": {"left_on_each_nm2": {"C2*": 4.1, "CHC*": 0.59, "Zn*": 0.096, "C*": 0.055}, "most_limiting_step": "Ni(dmap)2* → Ni(CH3N(CH3)CH2C(CH3)O)(dmap)* + H*, in the dose and purge of Ni(dmap)2. Its barrier on the bare face is 0.79 eV. Made ten times faster both ways, it raises the growth a few cycles later from 0.13 to 0.7, the most of 29 tried that pile up no residue. Over the last 20 of 200 more cycles the mean growth is 0.7 with that haste, and 0.13 without."}}, "r²SCAN+rVV10": {"outcomes": {"50 to 625 °C": "the cycles deposit an excess of the co-reactant's metal, with solid C favoured; the co-reactant by itself, from the clean face, goes on depositing its own metal", "650 °C": "no growth of Ni, with solid C favoured"}, "°C": [100, 150, 200, 250, 300, 350, 400], "Ni in a cycle": [0, 0, 0, 0, 0, 0.013, 0.022], "Zn in a cycle": [1200, 6000, 29000, 160000, 440000, 1200000, 2700000], "Ni from the precursor alone, with no sink for its carbon": [0, 0, 0, 0, 0, 0, 0], "Ni from the precursor alone, if its residues can form solids, and its carbon graphite, with no barrier": [0.021, 0.028, 1.9, 11, 120, 1100, 7400], "atoms from Zn(C2H5)2 alone, in one dose after a long exposure of the clean face": [1700, 13000, 53000, 160000, 440000, 1200000, 2700000], "C left in broken ligands by its first dose": [11, 12, 11, 9.3, 9.0, 9.1, 9.5]}, "optB88-vdW": {"outcomes": {"50 °C": "the cycles deposit an excess of the co-reactant's metal, with solid C favoured; the co-reactant by itself, from the clean face, goes on depositing its own metal", "75 to 150 °C": "no growth of Ni, with solid C favoured", "175 to 225 °C": "no growth of Ni, with solid C favoured; the precursor by itself deposits more if its residues can form Ni3C (which is unstable to its elements at 300 °C, and so stands for an impure film)", "250 to 325 °C": "unlimited growth, with solid C favoured; the precursor by itself deposits more if its residues can form Ni3C (which is unstable to its elements at 300 °C, and so stands for an impure film)", "350 to 650 °C": "unlimited growth, with solid C favoured"}, "°C": [100, 150, 200, 250, 300, 350, 400], "Ni in a cycle": [0, 0, 0, 0.53, 0.94, 2.6, 12], "Ni from the precursor alone, with no sink for its carbon": [0.024, 0, 0.021, 0.27, 0.66, 3.6, 12], "the same if its residues can form solids": [0.024, 0, 0.84, 2.0, 3.5, 4.1, 4.4], "Ni from the precursor alone, if its residues can form solids, and its carbon graphite, with no barrier": [0.024, 0.25, 0.8, 1.8, 2.9, 3.6, 4.0], "still_changing_in_the_last_cycle": "50 and 225 °C", "C left in broken ligands by its first dose": [11, 11, 11, 10, 7.4, 8.9, 9.4], "at_225_°C_where_the_cycles_give_no_growth": {"left_on_each_nm2": {"Zn*": 13, "CHC*": 3.6, "C2*": 0.97, "C2H2*": 0.097}, "most_limiting_step": "Ni(dmap)2* → Ni(CH3N(CH3)CH2C(CH3)O)(dmap)* + H*, in the dose and purge of Ni(dmap)2. Its barrier on the bare face is 0.86 eV. Made ten times faster both ways, it raises the growth a few cycles later from 0.14 to 1.2, the most of 30 tried that pile up no residue. Over the last 20 of 200 more cycles the mean growth is 1.8 with that haste, and 0.14 without."}}, "RPBE": {"outcomes": {"50 to 650 °C": "no growth of Ni, with solid C favoured"}, "°C": [100, 150, 200, 250, 300, 350, 400], "Ni in a cycle": [0, 0, 0, 0, 0, 0, 0], "Ni from the precursor alone, with no sink for its carbon": [0, 0, 0, 0, 0, 0, 0], "Ni from the precursor alone, if its residues can form solids, and its carbon graphite, with no barrier": [0, 0, 0, 0, 0, 0, 0], "C left in broken ligands by its first dose": [0, 0, 0, 0, 0, 0, 0], "at_400_°C_where_the_cycles_give_no_growth": {"left_on_each_nm2": {"C2*": 2.3, "C*": 0.053}, "most_limiting_step": "Ni(dmap)2* → Ni(CH3N(CH3)CH2C(CH3)O)(dmap)* + H*, in the dose and purge of Ni(dmap)2. Its barrier on the bare face is 0.63 eV. Made ten times faster both ways, it raises the growth a few cycles later from 2e-05 to 0.00019, the most of 26 tried that pile up no residue. Over the last 20 of 200 more cycles the mean growth is 0.00019 with that haste, and 2e-05 without."}}, "rev-vdW-DF2, if every adsorbate crowds every other": {"50 to 175 °C": "no growth of Ni, with solid C favoured", "200 to 350 °C": "self-limited growth, with solid C favoured; the precursor by itself deposits more if its residues can form Ni3C (which is unstable to its elements at 300 °C, and so stands for an impure film)", "375 °C": "growth, with solid C favoured; the deposit rises steeply with a longer dose of Ni(dmap)2, to several layers; the precursor by itself deposits more if its residues can form Ni3C (which is unstable to its elements at 300 °C, and so stands for an impure film)", "400 to 650 °C": "unlimited growth, with solid C favoured; the precursor by itself deposits more if its residues can form Ni3C (which is unstable to its elements at 300 °C, and so stands for an impure film)"}}, "one_simulated_cycle": {"about": "Cycle 3 of rev-vdW-DF2's simulation at 350 °C, on each nm². Only the largest amounts are given.", "doses": [{"dose": "Ni(dmap)2", "gases_given_off_less_taken_up": {"CH3N(CH3)CH2C(CH3)O(g)": 0.31, "H2(g)": 0.21, "Ni(dmap)2(g)": -0.16}, "left_after_its_purge": {"C2*": 4.6, "CHC*": 0.15, "C*": 0.068}}, {"dose": "Zn(C2H5)2", "gases_given_off_less_taken_up": {"C2H4(g)": 2800000, "H2(g)": 1500000, "Zn(C2H5)2(g)": -1400000, "Zn(g)": 1400000, "C2H2(g)": 28000, "C2H6(g)": 12000, "CH4(g)": 1.5}, "left_after_its_purge": {"C2*": 4.5, "CHC*": 0.21, "C*": 0.067}}]}, "simulated_window_up_to_400_°C": {"rev-vdW-DF2": "none", "r²SCAN+rVV10": "none", "optB88-vdW": "none", "RPBE": "none", "agreement": "No functional has one.", "rev-vdW-DF2, if every adsorbate crowds every other": "none"}}